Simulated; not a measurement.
{"formula": "Ba3MnSn2O9", "space_group": "P-3m1", "property": "lattice thermal conductivity", "of": {"temperature_K": 600}, "method": {"name": "the phonons' Boltzmann equation with three-phonon, four-phonon and isotope scattering but none by spins, and wave-like tunnelling between branches, on forces from r²SCAN+U", "program": "The DFT code, phono3py 4.13 and FourPhonon 1.3, with our own scripts for the force constants", "known_error": "In our test of r²SCAN near 300 K on 7 crystals with such strongly damped phonons, it was typically a factor of 1.4 from the measured value, and mostly too low. None of those was a metal or a magnet, or held hydrogen."}, "notes": ["The crystal is taken as perfectly ordered, and any mixing of its elements on one kind of site, as in a solid solution, would usually lower the conductivity, and greatly if their masses differ widely.", "The conductivity is a mean over directions, for the perfect lattice as it is at 0 K, whether or not that survives to this temperature.", "The force constants were fitted to the forces in 44 randomly displaced supercells, with Born charges found by perturbation theory with PBEsol+U, on the crystal as relaxed in that, with a U of 3.9 eV on Mn.", "The strongest bonds set the cubic forces' share, which says little of a loosely held atom.", "The carriers' medians are weighted by the heat that each mode carries, and that of the free path needn't be the product of the other two. These medians follow whichever modes still carry the heat, so more scattering can raise them.", "Branches are counted from the lowest at each wavevector.", "The phonons' mesh has 567 wavevectors, and a listed mode's share of the heat is that of all its equivalent wavevectors together. The modes nearest Γ also stand for the longer waves that the mesh misses, so their shares, and those of the lowest frequencies, depend on the mesh.", "Tunnelling between branches is in the conductivity, and is left out of the shares of the heat and of the medians.", "An element's sites are numbered in the order in which the structure lists them.", "The heat capacity and the diffusivity too are the vibrations' alone.", "Wavevectors q are in the reciprocal axes of the conventional cell.", "The values leave out spin–orbit coupling.", "The remaining notes are on the crystal's structure and ground state.", "In our tests on oxides, the gap in r²SCAN with a U missed measured ones by 0.5 eV on average, and was about as often too wide as too narrow.", "r²SCAN+U can choose the wrong magnetic order, or give one to a crystal that really has none."], "caution": "Some of these results are doubtful; see the notes after them.", "structure": {"cell": {"a": 5.736, "c": 7.024}, "sites": [["Ba", "1a", 0, 0, 0], ["Ba", "2d", "1/3", "2/3", 0.337], ["Mn", "1b", 0, 0, 0.5], ["Sn", "2d", "1/3", "2/3", 0.8272], ["O", "3e", 0.5, 0, 0], ["O", "6i", 0.1606, 0.8394, 0.6597]], "relaxed_in": "r²SCAN+U (U = 1.7 eV on Mn)", "starting_structure": "a calculated one from the Alexandria database"}, "values": {"conductivity_W_per_m_K": 3.5, "conductivity_by_axis_W_per_m_K": {"a": 3.5, "b": 3.5, "c": 3.5}, "isotopically_pure_conductivity_W_per_m_K": 3.5, "conductivity_in_100_nm_grains_W_per_m_K": 2.7, "conductivity_by_axis_within_one_100_nm_grain_W_per_m_K": {"a": 2.8, "b": 2.8, "c": 2.7}, "frequency_below_which_heat_is_carried_in_100_nm_grains_cm-1": {"50%": 80, "90%": 244}, "percent_of_heat_by_the_lowest_three_branches_in_100_nm_grains": 63, "lattice_thermal_diffusivity_mm2_per_s": 1.2, "isochoric_heat_capacity_MJ_per_m3_K": 2.94, "heat_carriers": {"median_free_path_nm": 21, "median_speed_km_per_s": 3.3, "median_lifetime_ps": 5.7, "percent_of_heat_capacity_that_carries_half_the_heat": 0.55}, "frequency_below_which_heat_is_carried_cm-1": {"50%": 64, "90%": 216}, "percent_of_heat_by_frequency_cm-1": {"0 to 50": 35, "50 to 100": 37, "100 to 150": 6, "150 to 200": 10, "200 to 250": 5, "250 to 300": 2, "300 to 350": 1, "over 350": 4}, "percent_of_heat_by_branch": {"1": 20, "2": 24, "3": 28, "4": 1, "5": 2, "6": 1, "7 to 45": 24}, "modes_that_carry_the_most_heat": [{"branch": 3, "at": "q = (1/9, 0, 0)", "equivalent_wavevectors": 6, "frequency_cm-1": 48, "speed_km_per_s": 6.2, "lifetime_ps": 16, "percent_of_heat": 9.0}, {"branch": 3, "at": "q = (0, 0, 1/7)", "equivalent_wavevectors": 2, "frequency_cm-1": 44, "speed_km_per_s": 6.4, "lifetime_ps": 23, "percent_of_heat": 4.4}, {"branch": 2, "at": "q = (1/9, 0, 0)", "equivalent_wavevectors": 6, "frequency_cm-1": 28, "speed_km_per_s": 3.7, "lifetime_ps": 22, "percent_of_heat": 4.2}, {"branch": 3, "at": "q = (1/9, 0, 1/7)", "equivalent_wavevectors": 6, "frequency_cm-1": 64, "speed_km_per_s": 6.0, "lifetime_ps": 8.9, "percent_of_heat": 3.8}, {"branch": 1, "at": "q = (1/9, 0, 0)", "equivalent_wavevectors": 6, "frequency_cm-1": 28, "speed_km_per_s": 3.6, "lifetime_ps": 18, "percent_of_heat": 3.4}, {"branch": 3, "at": "q = (0, 1/9, 1/7)", "equivalent_wavevectors": 6, "frequency_cm-1": 62, "speed_km_per_s": 5.7, "lifetime_ps": 7.7, "percent_of_heat": 3.0}, {"branch": 2, "at": "q = (0, 1/9, 1/7)", "equivalent_wavevectors": 6, "frequency_cm-1": 39, "speed_km_per_s": 3.7, "lifetime_ps": 17, "percent_of_heat": 2.8}, {"branch": 1, "at": "q = (0, 1/9, 1/7)", "equivalent_wavevectors": 6, "frequency_cm-1": 39, "speed_km_per_s": 3.7, "lifetime_ps": 16, "percent_of_heat": 2.6}], "heat_capacity_weighted_anharmonic_linewidth_percent_of_frequency": 5.1, "cubic_forces_at_classical_thermal_displacements_percent_of_harmonic": 22, "four_phonon_percent_of_heat_carrying_phonons_scattering": 10, "tunnelling_percent_of_conductivity": 19}, "ground_state": {"method": "r²SCAN+U", "program": "dft", "energy_above_hull_meV_per_atom": 49, "magnetic_order": "antiferromagnetic"}, "notes_on_the_results": {"notes": ["The forces are those of the antiferromagnetic state that was calculated, at 0 K. Its spins then have less symmetry than the crystal, so the fit averages the force constants over their domains, and misses the harmonic forces by 0.5%. Heat that the spins carry is left out, and so is their scattering of phonons. That scattering would lower the lattice's part, above all where the spins are disordered. In our test at 300 K, MnF₂, MnO and MnTe, and NiO and Fe₂O₃ with a U, came out at 0.7 to 1.4 times their measured conductivities, but Cr₂O₃ at 3.4 times.", "The conductivity would be 10% higher without four-phonon scattering, and unchanged in the relaxation-time approximation.", "Our own correction for the longest sound waves, which phono3py's mesh samples poorly, gives 13% of the conductivity.", "The grains' walls are taken to scatter every phonon. The conductivity in grains includes 0.65 W/(m K) of tunnelling, which was calculated again with the walls' scattering added to the modes' widths. The values by axis within one grain include tunnelling.", "Tunnelling isn't calculated again for the mean values without four-phonon scattering and with one isotope of each element, but is held at 0.65 W/(m K).", "By the fitted force constants, the lowest optical mode at Γ is 111 cm⁻¹, moving the atoms mostly along c, with 94% of its kinetic energy on Ba (77% on Ba1 and 17% on Ba2); and the lowest mode of the waves that double the cell, at A, is 75 cm⁻¹, moving the atoms mostly perpendicular to c, with 64% of its kinetic energy on Ba (38% on Ba1 and 26% on Ba2) and 27% on Sn. A mode can be low because its atoms are heavy, so these shares needn't show which atom is held most loosely.", "At 600 K its phonons are strongly damped. Heat then also shifts their frequencies, which is left out, and can change the value by a third or more.", "A separate calculation of its harmonic spectrum, by frozen waves, found no imaginary mode at its own wavevectors."]}, "run_times": {"this_property": ["Drawing of randomly displaced supercells: 2 s on 4 vCPUs (AMD EPYC).", "r²SCAN+U single point, 48 runs (spin-polarised): from 28 s (120 atoms, 3 k-points) to 4.3 min (150 atoms, 12 k-points) on 16 vCPUs (AMD EPYC), summing to 57 min.", "PBEsol+U single point (30 atoms, 24 k-points, spin-polarised): 25 s on 4 vCPUs (AMD EPYC).", "PBEsol+U single point, 2 runs (30 atoms, spin-polarised): 28 s (128 k-points) and 30 s (96 k-points) on 16 vCPUs (AMD EPYC).", "PBEsol+U relaxation (30 atoms, 48 k-points, spin-polarised, 5 steps): 19 s on 16 vCPUs (AMD EPYC).", "PBEsol+U single point with band energies, 3 runs (30 atoms, 96 k-points, spin-polarised): from 28 s (bands at 35 k-points) to 49 s (bands at 118 k-points) on 16 vCPUs (AMD EPYC), summing to 2.0 min.", "PBEsol+U DFPT permittivity and Born charges with their ground state (30 atoms, 72 k-points, further k-points of its own for the field's response, spin-polarised): 2.9 min on 16 vCPUs (AMD EPYC).", "phono3py and FourPhonon, phonon Boltzmann transport with three-phonon scattering and randomly sampled four-phonon processes, after a fit of force constants to given forces (15 atoms, 567 three-phonon q-points): 4.6 min on 16 vCPUs (AMD EPYC).", "Together these used 18 vCPU-hours."]}}